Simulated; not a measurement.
{"formula": "Li2S5O16", "space_group": "C2/c", "property": "relaxed structure and formation energy", "method": {"name": "r²SCAN", "program": "dft", "known_error": "On oxides and halides in our tests, it missed measured formation enthalpies by 0.07 eV per atom and volumes by 1% on average. Its competing phases and elements may have used one too. Put on one zero, their energies agreed within 0.13 meV per atom in nine of ten, but about one magnetic run in fifty ended in another state."}, "notes": ["A learned potential took the relaxation's first steps, and DFT finished it. No distortion of lower symmetry was looked for, except any that an order of spins or orbitals brings, so the crystal may be unstable against one.", "The hull is built from a list of measured and predicted phases of these elements, in the same method. Most of those were relaxed by a learned potential and then loosely by DFT, which in a few left the potential's cell as it was.", "A label such as Li1 counts that element's sites, in the structure's order.", "The formation energy is relative to bcc Li, orthorhombic S₈ and O₂ molecules.", "Our list of phases has no other structure of this formula, so none was compared.", "The gap in r²SCAN is typically 20 to 30% too narrow, by our tests."], "structure": {"cell": {"a": 18.689, "b": 6.672, "c": 10.008, "beta": 106.39}, "sites": [["Li", "4a", 0, 0, 0], ["Li", "4c", 0.25, 0.25, 0], ["S", "4e", 0, 0.6349, 0.25], ["S", "8f", 0.122, 0.3763, 0.3917], ["S", "8f", 0.1595, 0.0538, 0.2228], ["O", "8f", 0.0171, 0.2647, 0.8798], ["O", "8f", 0.0665, 0.4868, 0.2479], ["O", "8f", 0.0769, 0.2344, 0.4359], ["O", "8f", 0.0814, 0.0733, 0.1545], ["O", "8f", 0.1592, 0.4694, 0.9828], ["O", "8f", 0.1768, 0.284, 0.3226], ["O", "8f", 0.1796, 0.0942, 0.8303], ["O", "8f", 0.2099, 0.0872, 0.1412]], "relaxed_in": "r²SCAN", "before_relaxation": {"source": "a calculated one from the Materials Cloud three-dimensional crystals database, as copied in the data set Massive Atomic Diversity", "space_group": "C2/c", "cell": {"a": 18.89, "b": 6.728, "c": 10.094, "beta": 106.29}, "sites": [["Li", "4a", 0, 0, 0], ["Li", "4c", 0.25, 0.25, 0], ["S", "4e", 0, 0.6368, 0.25], ["S", "8f", 0.1212, 0.3784, 0.3877], ["S", "8f", 0.1599, 0.0556, 0.2216], ["O", "8f", 0.0179, 0.2632, 0.8797], ["O", "8f", 0.0657, 0.4891, 0.2453], ["O", "8f", 0.0766, 0.2363, 0.4325], ["O", "8f", 0.0818, 0.0678, 0.1536], ["O", "8f", 0.1586, 0.4676, 0.9781], ["O", "8f", 0.1753, 0.2878, 0.3167], ["O", "8f", 0.1816, 0.0883, 0.8311], ["O", "8f", 0.2094, 0.09, 0.1389]]}}, "values": {"formation_energy_eV_per_atom": -1.435, "energy_above_hull_meV_per_atom": 0, "cohesive_energy_eV_per_atom": 4.19, "band_gap_eV": 5.57, "gap_is_direct": false, "least_direct_gap_eV": 5.58, "density_g_per_cm3": 2.39, "volume_Å3_per_atom": 13.01, "magnetic_order": "none", "dimensions_of_bonding": 3, "is_polar": false, "nearest_neighbours_Å": {"S–O": 1.42, "Li–O": 1.9}, "neighbours": {"Li1": "6 O (2 at 1.90, 2 at 2.21 and 2 at 2.33 Å, the nearest two 180° apart) [LiO₆ octahedron, uneven bonds, angles 79 to 101°]", "Li2": "6 O (2 at 2.08, 2 at 2.11 and 2 at 2.21 Å) [LiO₆ octahedron]", "S1": "4 O (2 at 1.42 and 2 at 1.59 Å, the nearest two 124° apart)", "S2": "4 O (2 at 1.42, 1 at 1.52 and 1 at 1.69 Å)", "S3": "4 O (3 at 1.43 and 1 at 1.81 Å)", "O1, O3, O5, O7 and O8": "1 S at 1.42 to 1.43 Å and 1 Li at 2.08 to 2.33 Å", "O2": "2 S at 1.59 and 1.69 Å (124° apart)", "O4": "1 S at 1.43 Å and 1 Li at 1.90 Å", "O6": "2 S at 1.52 and 1.81 Å (124° apart)"}, "lowest_mixture_of_other_formulas": [{"formula": "SO3", "space_group": "P2_1/c", "share_of_atoms": 0.522, "formation_energy_eV_per_atom": -1.117, "structure_is_from": "the Materials Project"}, {"formula": "Li2S2O7", "space_group": "Pnma", "share_of_atoms": 0.478, "formation_energy_eV_per_atom": -1.769, "structure_is_from": "the Materials Project"}], "energy_above_that_mixture_meV_per_atom": -6}, "notes_on_the_results": {"notes": ["Through its 6 O, each Li shares corners with 6 S. Through their 4 O, S1 and S2 each share corners with 2 Li and 2 S (S–O–S 124°). Through its 4 O, S3 shares corners with 3 Li and 1 S (S–O–S 124°).", "The relaxed crystal is itself among the listed phases, one from OQMD.", "No moments survive from a start with parallel spins.", "The band gap is indirect, from the zone-boundary point k = (0.5, 0.5, 0) to Γ. The least direct gap lies at Γ. Here k is in the reciprocal axes of the conventional cell."]}, "run_times": {"relaxation_and_ground_state": ["The learned potential PET-MAD, first guess at the structure, which DFT may not use (46 atoms): 22 s on 4 vCPUs (AMD EPYC).", "r²SCAN single point, 2 runs (46 atoms): 13 s (16 k-points, spin-polarised) and 18 s (72 k-points) on 16 vCPUs.", "r²SCAN relaxation (46 atoms, 16 k-points, 8 steps): 21 s on 16 vCPUs (AMD EPYC).", "r²SCAN single point with band energies, 2 runs (46 atoms, 16 k-points): 15 s (bands at 15 k-points) and 25 s (bands at 52 k-points) on 16 vCPUs (AMD EPYC).", "Together these used 26 vCPU-minutes."]}}